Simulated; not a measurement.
{"formula": "Sr3In2As4", "space_group": "Pnnm", "property": "band gap", "method": {"name": "HSE06, without phonons or spin–orbit coupling, but for the values that name the coupling", "program": "dft"}, "notes": ["In our tests on 16 gaps under 4 eV, HSE06 with the coupling was 0.2 eV narrower than measured on average, and it can be 1 eV narrower in an ionic crystal."], "caution": "The crystal's structure or ground state is in some doubt; see the notes after the results.", "structure": {"cell": {"a": 6.951, "b": 16.661, "c": 4.433}, "sites": [["Sr", "2a", 0, 0, 0], ["Sr", "4g", 0.2914, 0.1982, 0], ["In", "4g", 0.1363, 0.4144, 0], ["As", "4g", 0.2384, 0.8327, 0], ["As", "4g", 0.2431, 0.569, 0]], "relaxed_in": "r²SCAN+rVV10", "starting_structure": "a calculated one from the Alexandria database"}, "values": {"band_gap_eV": 0.8, "gap_type": "direct", "valence_top_at": "Γ", "conduction_bottom_at": "Γ", "least_direct_gap_eV": 0.8, "band_gap_with_spin_orbit_eV": 0.72}, "ground_state": {"method": "r²SCAN+rVV10", "program": "dft", "energy_above_hull_meV_per_atom": 0, "band_gap_eV": 0.54, "magnetic_order": "none"}, "notes_on_the_results": {"notes": ["The gap with spin–orbit coupling is HSE06's, less the 0.08 eV that the coupling takes from the gap in r²SCAN on this structure.", "The remaining notes are on the crystal's structure and ground state.", "Learned potentials relaxed some other structures of this formula and put them higher, and DFT didn't calculate them, so one may still be lower."], "on_the_method": {"known_error": "In our tests on 27 semiconductors to which it gave under 1 eV, HSE06 missed the measured gap by 0.2 eV on average."}}, "run_times": {"this_property": ["HSE06 single point with band energies (18 atoms, 30 k-points, bands at 5 k-points): 40 s on 32 vCPUs (AMD EPYC).", "r²SCAN single point, 2 runs (18 atoms): 24 s (24 k-points) and 40 s (84 k-points) on 4 vCPUs (AMD EPYC).", "r²SCAN single point with band energies, 2 runs (18 atoms, 48 k-points): 13 s (bands at 15 k-points) and 22 s (bands at 76 k-points) on 16 vCPUs (AMD EPYC).", "r²SCAN single point with band energies (18 atoms, 48 k-points, bands at 6 k-points): 29 s on 4 vCPUs (AMD EPYC).", "r²SCAN+SOC single point with band energies (18 atoms, 30 k-points, with a search for the band edges over many further k-points): 39 s on 16 vCPUs (AMD EPYC).", "Together these used 47 vCPU-minutes.", "Of these, the runs added for a study of the band edges with spin–orbit coupling (methods run: r²SCAN, r²SCAN+SOC) used 26 vCPU-minutes.", "A calculation may also rest on runs that weren't added for it."]}}